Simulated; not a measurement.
{"property": "capture of carriers at a defect's level", "host": "monoclinic HfO₂", "formula": "HfO2", "space_group": "P2_1/c", "defect": "Be on a site of Hf", "symbol": "Be_Hf", "level": "(-1/-2)", "series": ["Capture at the levels of Be_Hf in monoclinic HfO₂", "Capture at the (-1/-2) level of Be_Hf in monoclinic HfO₂, alone and with a neighbouring defect", "Capture at the (-1/-2) level of defects on a site of Hf in monoclinic HfO₂", "Capture at the (-1/-2) level of Be on a cation's site, in several hosts"], "method": "Every value is calculated by DFT, and not measured, in our plane-wave PAW DFT code. Each is under its method's name: the screened hybrid HSE06; DD-r²SCAN, which is r²SCAN with a share of 1/ε∞ = 0.22 of unscreened exact exchange; the middle-range hybrid HISS; or plain r²SCAN, whose gap is too narrow. The cell has 144 sites, on r²SCAN's lattice, with one mean-value k-point and smooth cutoffs centred on 510 eV (HSE06 and HISS) and 540 eV (DD-r²SCAN and r²SCAN). Each charge's start came from a search of many sites, shapes and spins in r²SCAN and HSE06. HSE06 relaxed those starts. To find two states that a downhill path joins, one charge's structure is then given the other charge and relaxed. Each method relaxed both states at those spins, and followed each along the line through the minima, with closed shells kept unpolarised. Lower electronic states were searched for at both minima's structures, and not at the other points. The points take a looser SCF tolerance than the default, which moved a test's energy by under 0.2 meV. Where the carrier leaves its orbital on the defect, the difference of the two curves is extended as a straight line. Levels have Kumagai and Oba's correction (Phys. Rev. B 89, 195205), and count from that method's own band edges. The ions beyond the cell are added, as a second vibration that a point charge displaces, to the relaxation energies, Huang–Rhys factors, light, barriers and cross-sections. Cross-sections follow Alkauskas, Yan and Van de Walle (Phys. Rev. B 90, 075202), on each method's anharmonic curves. All take HSE06's electron–phonon coupling with the bands within 26 meV of the edge, uncorrected for the cell's charge, and a point charge's Sommerfeld factor at HSE06's harmonic mean mass. That analysis is by our own code. There is no spin–orbit coupling, dispersion term, vibrational entropy or narrowing of the gap by vibrations.", "lab_check": {"result": "This kind missed most of the marks that were set before it was compared with measurements. Only its levels passed. The figures are HSE06's, mostly for Si, Ge and GaN, and no gate oxide or silicon nitride was checked.", "levels": "Passed in HSE06 and DD-r²SCAN, and missed in the other two. 55 of 57 were found, and missed by 0.13 eV on average (10% of the gap), and by up to 0.67. DD-r²SCAN's missed by 0.13, HISS's by 0.18 and r²SCAN's by 0.28. Differences within a host missed by 0.14 eV, which is 90% of their mean size, though those over 0.2 eV had the right sign in 93% of pairs. The only three in oxides (Ga₂O₃ and ZnO) were all about 0.4 eV too shallow (34 to 71% of their depth). HSE06's gaps of GaN and AlN are 8% too narrow, and the other hybrids' 5 to 16% too wide. Oxides' gaps may be further off.", "relaxation_energies": "Missed. 20 were too large by 0.17 eV on average (53% of the measured mean), as an offset and not a factor, and the other hybrids' were larger still. In GaN about 0.07 eV of that comes from how the measured ones are defined. Changes within a host were good to 28%, and those over 0.1 eV had the right sign in 96% of pairs. Ten phonon energies were 37% too low, largely as they leave out the ions beyond the cell.", "light": "Missed. All 16 energies were too low, by 0.45 eV on average (17%; DD-r²SCAN's missed by 12% and HISS's by 11%) and by up to 1.3 in ZnO, though changes over 0.2 eV within a host all had the right sign. Ten widths in GaN were within 11% on average, but their order was unreliable.", "cross_sections": "Missed badly. 30 of 44 got a value. The 16 that release under three times their relaxation energy were off by a median factor of 10, and by up to 10⁵. The other 14 were off by a median factor of about 6,000, and by up to 10¹⁰ or more, nearly all too low, as were all 7 at attractive centres.", "barriers": "Missed. The cross-sections' own had a value for only 11, which missed by 0.02 eV on average, or as much as their size. Of the 16 classical barriers on the curves, 8 were under 0.1 eV, and the rest were 0.12 to 2.3 eV. So a high barrier or a small cross-section here doesn't show that the real capture is slow."}, "known_error": "A random sample, of 69 levels of 25 defects, was repeated in HSE06 in a cell about twice as large, at one k-point. In gaps over 2 eV the levels moved by 0.3% of the gap on average, the relaxation energies by 1.5% of their mean and the barriers by 5% of theirs. In narrower gaps those were 1.3%, 7% and 27%, the last mostly in a few cases. Cross-sections typically moved under twofold, but at worst by over 10⁵ (in Ge). By the later, fuller set of those repeats, about one in nine distances between the minima, and one in seven Huang–Rhys factors, moved by 10% or more. Searching 26 crossings in all coordinates changed their barriers by about 20% of their mean, and lowered 5 by over 0.1 eV. In a small cell, VASP's HSE06 repeated 172 sums of the two relaxation energies to 0.3% of their mean in the wider gaps, and to 0.5% in the narrower. In one more it ended in another electronic state, and was 55% higher. A barrier that rests on an extended curve is rough. Searching 47 defects again, with three times the random moves, found a state that was over 0.1 eV lower at 5 of their 154 stable charges (3%), all in oxides.", "definitions": "Q is the mass-weighted distance along the straight line from the higher charge's minimum (x = 0) to the lower's (x = 1). A charge's relaxation energy is its energy at the other's structure above its own minimum. Its phonon energy is from the cell's curvature along Q about that minimum, and its Huang–Rhys factor counts the phonons in its relaxation. A barrier on the curves is the least classical energy at which the two states meet, with the carrier at its band's edge. Tunnelling or a crossing off the line can make a real activation energy far lower, and a repulsive centre's field adds to it. Marcus's is (released − λ)²/4λ, for the mean relaxation energy λ, where the two are within twofold. A capture is inverted if it releases more than the final charge's relaxation energy. Light's energies are vertical ones, between the level and that band's edge. They're given where they lie in the gap and both charges keep the carrier on the defect, and don't show that it glows. A width is at half height, for a Gaussian. It takes one vibration along the line for all those in the cell, and so is narrower than they would give wherever soft and stiff ones both take part. A cross-section is for direct capture by many phonons alone, into one final structure, and is the coefficient over √(3kT/m), with the density-of-states mass. It leaves out capture through excited or hydrogen-like states, other vibrations, Auger capture and light, so a real one can be far larger. The carrier is taken to be in its band, though many oxides trap holes by themselves. A host's atom between the sites, with an empty site beside it, has sometimes just swung aside by about 1 Å, with its bonds whole. A small v is a vacancy.", "notes_with_values_in_HSE06_unless_they_name_another_method": ["In this host HSE06 traps a hole with no defect, about 0.11 eV from its band's edge. So a defect binds one only by as much as its level is deeper than that.", "Some of these results are doubtful; see the notes after them."], "band_gap_eV": {"HSE06": 5.72, "DD-r²SCAN": 6.58, "HISS": 6.58, "r²SCAN": 4.59}, "level_above_valence_band_eV": {"HSE06": 0.97, "DD-r²SCAN": 1.43, "HISS": 1.47, "r²SCAN": 0.31}, "distance_between_the_minima_u½Å": {"HSE06": 3.2, "DD-r²SCAN": 3.22, "HISS": 3.27, "r²SCAN": 2.85}, "longest_move_of_an_atom_Å": {"HSE06": 0.18, "DD-r²SCAN": 0.19, "HISS": 0.2, "r²SCAN": 0.14}, "part_of_each_relaxation_energy_from_ions_beyond_the_cell_eV": 0.28, "states": [{"charge": -1, "net_spin_μB": 1, "structure_in_HSE06": "One Be lies between the sites, with 3 O at 1.52 to 1.57 Å and 1 Hf at 2.59 Å. A 7-fold site of Hf is empty, 1.08 Å from the Be.", "relaxation_is_a_rough_one_from_an_extended_curve_in": "HSE06, DD-r²SCAN and r²SCAN", "relaxation_energy_eV": {"HSE06": 1.12, "DD-r²SCAN": 1.24, "HISS": 1.35, "r²SCAN": 0.99}, "phonon_energy_meV": {"HSE06": 28, "DD-r²SCAN": 29, "HISS": 29, "r²SCAN": 24}, "Huang_Rhys_factor": {"HSE06": 33.0, "DD-r²SCAN": 37.0, "HISS": 40.0, "r²SCAN": 33.0}}, {"charge": -2, "net_spin_μB": 0, "structure_in_HSE06": "One Be lies between the sites, with 3 O at 1.53 to 1.58 Å and 1 Hf at 2.60 Å. A 7-fold site of Hf is empty, 1.05 Å from the Be.", "relaxation_energy_eV": {"HSE06": 1.5, "DD-r²SCAN": 1.5, "HISS": 1.56, "r²SCAN": 1.2}, "phonon_energy_meV": {"HSE06": 32, "DD-r²SCAN": 32, "HISS": 33, "r²SCAN": 31}, "Huang_Rhys_factor": {"HSE06": 41.0, "DD-r²SCAN": 41.0, "HISS": 42.0, "r²SCAN": 33.0}}], "electron_capture": {"reaction": "Be_Hf(-1) + e⁻ → Be_Hf(-2)", "centre": "repulsive", "energy_released_eV": {"HSE06": 4.75, "DD-r²SCAN": 5.15, "HISS": 5.11, "r²SCAN": 4.28}, "Marcus's_barrier_eV": {"HSE06": 2.27, "DD-r²SCAN": "over 2.5", "HISS": 2.3, "r²SCAN": 2.32}, "emitted_light_eV": {"HSE06": 3.25, "DD-r²SCAN": 3.65, "HISS": 3.55, "r²SCAN": 3.08}, "its_width_at_0_K_eV": {"HSE06": 0.6, "DD-r²SCAN": 0.59, "HISS": 0.59, "r²SCAN": 0.57}, "absorbed_light_that_frees_the_carrier_eV": {"HISS": 6.45}, "doubts_on_the_cross_section": "In HSE06 the capture releases over three times its relaxation energy, where one vibration gives far too little, and other routes usually take over. The coupling along the line is very weak, as it is where symmetry forbids it, so other vibrations, or a band just past the edge, may carry the capture.", "direct_multiphonon_cross_section_at_300_K_cm²": {"HSE06": "under 1e-24", "DD-r²SCAN": "under 1e-24", "HISS": "under 1e-24", "r²SCAN": "under 1e-24"}, "in_HSE06": {"coupling_eV_per_u½Å": 0.0019, "coupling_taken_at": "Be_Hf(-1)", "Sommerfeld_factor_at_300_K": 0.009}}, "hole_capture": {"reaction": "Be_Hf(-2) + h⁺ → Be_Hf(-1)", "centre": "attractive", "energy_released_eV": {"HSE06": 0.97, "DD-r²SCAN": 1.43, "HISS": 1.47, "r²SCAN": 0.31}, "barrier_rests_on_an_extended_curve_in": "HSE06, DD-r²SCAN, HISS and r²SCAN", "barrier_on_the_curves_eV": {"HSE06": 0.01, "DD-r²SCAN": 0.01, "HISS": 0.0}, "Marcus's_barrier_eV": {"HSE06": 0.02, "DD-r²SCAN": 0.0, "HISS": 0.0, "r²SCAN": 0.14}, "emitted_light_eV": {"HISS": 0.12}, "absorbed_light_that_frees_the_carrier_eV": {"HSE06": 2.47, "DD-r²SCAN": 2.93, "HISS": 3.02, "r²SCAN": 1.51}, "doubts_on_the_cross_section": "A value over 1.4e-14 cm² passes what s-wave scattering allows at 300 K, so it only shows that the capture is very fast.", "direct_multiphonon_cross_section_at_300_K_cm²": {"HSE06": 4.3e-13, "DD-r²SCAN": 4.2e-13, "HISS": 5e-13, "r²SCAN": 4e-15}, "its_range_among_the_hybrids_in_decades": 0.1, "in_HSE06": {"coupling_eV_per_u½Å": 0.021, "coupling_taken_at": "Be_Hf(-1)", "Sommerfeld_factor_at_300_K": 30.0, "coefficient_at_300_K_cm³_per_s": 2.8e-06, "cross_section_cm²": {"150 K": 9.6e-13, "450 K": 2.5e-13}, "its_activation_energy_near_300_K_eV": -0.03}}, "agreement_between_methods": {"the_level_lies": {"in the gap's lower half": "HSE06, DD-r²SCAN, HISS and r²SCAN"}, "the_lower_barrier_on_the_curves_is": {"the hole's": "HSE06, DD-r²SCAN, HISS and r²SCAN"}, "the_electron's_capture_is": {"inverted": "HSE06, DD-r²SCAN, HISS and r²SCAN"}, "the_hole's_capture_is": {"not inverted": "HSE06 and r²SCAN", "inverted": "DD-r²SCAN and HISS"}, "range_of_λ_among_the_hybrids_as_percent_of_its_mean": 11}, "atoms_in_HSE06": {"orbital_that_takes_the_carrier": "By Löwdin's projections at x = 0.5 and one k-point, which can make like atoms differ, it has 54% on O4 (mostly p) and 26% on O8 (mostly p), and 6% on the half of the atoms that is furthest from the defect.", "bonds_and_near_distances_that_change_most_Å_from_-1_to_-2": ["O4–O8 2.20 → 2.46", "O4–Hf4 2.240 → 2.088", "O8–Hf5 2.139 → 2.011", "Hf3–O9 2.182 → 2.272", "O10–Hf2 2.124 → 2.196", "Hf4–O11 2.030 → 2.100", "O4–Hf3 2.189 → 2.124"], "columns": "atom | place at x = 0, in Å from the defect's middle | move to x = 1, in Å | moments at x = 0 and 1, in μB | Bader charges likewise", "nearest_atoms": ["Be1 | 0.49 -0.18 0.13 | -0.02 0.03 -0.02 | 0.00 0.00 | 1.75 1.75", "O1 | 0.71 -1.32 -0.85 | 0.00 0.02 0.00 | 0.00 0.00 | -1.50 -1.50", "O2 | 1.29 1.14 0.11 | 0.03 0.00 0.00 | 0.01 0.00 | -1.48 -1.48", "O3 | 0.34 -0.55 1.65 | -0.01 0.01 -0.01 | 0.00 0.00 | -1.48 -1.48", "O5 | -2.21 -1.03 0.98 | -0.01 -0.01 0.00 | 0.00 0.00 | -1.38 -1.38", "O6 | -1.70 1.86 1.14 | 0.00 -0.01 -0.01 | 0.01 0.00 | -1.35 -1.35", "O7 | -1.71 -0.97 -1.90 | -0.02 0.00 0.01 | 0.01 0.00 | -1.37 -1.37", "Hf1 | 1.99 0.63 2.08 | 0.00 0.00 0.00 | 0.00 0.00 | 2.75 2.74", "Hf2 | -2.73 2.78 -0.46 | 0.07 -0.06 -0.10 | 0.00 0.00 | 2.77 2.77", "Hf3 | -2.26 0.51 -3.21 | 0.01 0.10 0.08 | 0.00 0.00 | 2.77 2.76", "Hf4 | -0.07 3.22 -2.77 | -0.03 -0.07 0.04 | 0.01 0.00 | 2.76 2.76", "Hf5 | -5.16 3.22 -2.73 | 0.00 -0.02 0.01 | 0.02 0.00 | 2.77 2.76"]}, "curves_in_HSE06": {"columns": "x | Q in u½Å | the cell's energy in eV above its own minimum, of Be_Hf(-1) | of Be_Hf(-2). Brackets mark a point that the curve leaves out, as one charge's electrons are changing their state there or before it, and a dash one that wasn't obtained.", "points": ["-1.59 | -5.08 | 2.606 | (7.815)", "-1.18 | -3.77 | 1.407 | 5.617", "-0.78 | -2.51 | 0.609 | 3.792", "-0.39 | -1.26 | 0.150 | 2.331", "0.00 | 0.00 | 0.000 | 1.212", "0.25 | 0.80 | 0.058 | 0.686", "0.50 | 1.60 | 0.223 | 0.307", "0.75 | 2.40 | 0.475 | 0.078", "1.00 | 3.20 | (0.640) | 0.000", "1.34 | 4.28 | (0.791) | 0.144", "1.68 | 5.39 | (1.245) | 0.607", "2.03 | 6.51 | (2.031) | 1.408", "2.39 | 7.66 | (3.211) | 2.609"]}, "host_crystal": {"primitive_cell_Å": ["5.1136 0.0000 -0.0068", "0.0000 5.1816 0.0000", "-0.8647 0.0000 5.2237"], "supercell_matrix": [[-1, 2, -1], [1, 2, 1], [2, -1, -1]], "nearest_image_Å": 12.4, "means_over_directions_in_r²SCAN": {"optical_permittivity": 4.55, "static_permittivity": 17.6, "mean_longitudinal_optical_phonon_meV": 83}, "masses_of_one_band_and_valley_in_HSE06": {"electron": {"density_of_states": 1.6, "harmonic_mean": 1.3}, "hole": {"density_of_states": 3.1, "harmonic_mean": 2.7}}}, "notes_on_the_results": {"notes_with_values_in_HSE06_unless_they_name_another_method": ["In Be_Hf(-1), Be has left its site.", "Be_Hf(-1) is never the lowest charge (a negative U), by at least 0.36 eV: 0 and -2 are equal at 1.33 eV from the valence band's edge.", "In Be_Hf(-2), Be has left its site."]}, "run_times": ["HSE06 relaxation and search for lower electronic states in our DFT code, 3 runs (144 atoms): 28 to 33 s each on one H100.", "HSE06 in our DFT code: both charges' relaxations, the points of both curves, and the searches for lower electronic states (144 atoms): 241 s on one H100.", "HSE06 relaxation of the perfect supercell, and band edges in the primitive cell, in our DFT code (144 atoms): 19 s on one H200.", "HSE06 electron–phonon couplings with the band edges in our DFT code (144 atoms): 122 s on one H100.", "DD-r²SCAN in our DFT code: both charges' relaxations, the points of both curves, and the searches for lower electronic states (144 atoms): 323 s on one H100.", "DD-r²SCAN relaxation of the perfect supercell, and band edges in the primitive cell, in our DFT code (144 atoms): 17 s on one H200.", "HISS in our DFT code: both charges' relaxations, the points of both curves, and the searches for lower electronic states (144 atoms): 271 s on one H100.", "HISS relaxation of the perfect supercell, and band edges in the primitive cell, in our DFT code (144 atoms): 49 s on one H200.", "r²SCAN in our DFT code: both charges' relaxations, the points of both curves, and the searches for lower electronic states (144 atoms): 1,268 s on 32 vCPUs (Intel Xeon).", "r²SCAN relaxation of the perfect supercell, and band edges in the primitive cell, in our DFT code (144 atoms): 20 s on 32 vCPUs (AMD EPYC)."]}